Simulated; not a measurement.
{"material": "Ba₀.₅Sr₀.₅TiO₃/La₀.₅Y₀.₅Al₀.₇₅Ga₀.₂₅O₃ on NdGaO₃(001)", "family": "junctions of perovskite oxides", "design": {"substrate": "NdGaO3", "face": "001", "first": "Ba0.5Sr0.5TiO3", "second": "La0.5Y0.5Al0.75Ga0.25O3"}, "junction": "Ba₀.₅Sr₀.₅TiO₃/La₀.₅Y₀.₅Al₀.₇₅Ga₀.₂₅O₃ on NdGaO₃(001)", "structure": "perovskite", "substrate": "NdGaO₃", "face": "(001)", "method": {"program": "dft", "version": "0.2.0 for most permittivities and relaxations of superlattices", "settings": "PAW at 520 eV. Each layer is relaxed in r²SCAN as a strained bulk crystal. Its band edges are those of a dielectric-dependent hybrid, which is PBE0 with its share of exact exchange set once to the inverse of the layer's electronic permittivity in r²SCAN. r²SCAN adds the shifts from a finer k-mesh and from spin–orbit coupling. The potentials at the atoms of an r²SCAN superlattice line up the two layers, whose middles are held while the interfaces relax, and the barriers are the mean of its two interfaces'."}, "check_against_measurements": {"summary": "The barrier for holes was compared with five measured junctions (Schafranek et al., 2011; Treske et al., 2015; Baniecki et al., 2017; Kim et al., 2019; Hoffmann et al., 2026), which are too few for a verdict. Two of the five are photoemission values that their authors think 0.3 and 0.4 eV too small, and two more junctions were left out since laboratories disagree. Its mean error was 0.58 eV in a value, more than the measured values' mean size of 0.34 eV, and 0.43 eV in a change between two junctions, which beats predicting no change (0.73 eV) only through one of the five. Two barriers calculated as 1.1 eV were measured as 0.16 and 0.30 eV, and one calculated as −0.54 eV as 0.15 eV. HSE06, which hadn't been chosen beforehand, did better on the same five, with 0.37 eV in a value and 0.16 eV in a change. The barrier for electrons did worse than predicting no change, with a mean error of 1.2 eV on six junctions, whose values were derived from valence offsets and gaps, or from tunnelling fits that their authors call underestimates (Kim et al., 2017 and 2019; Cho et al., 2021). Alloys and the gaps are unchecked.", "properties": {"barrier for holes": {"bar": "missed, with too few cases, an error in a change of 0.43 eV, against a bar of 0.35 and 0.73 for predicting no change, and an error in a value of 0.58 eV, against a bar of 0.17", "least_change_taken_as_resolved": "0.75 eV"}}, "failed": {"barrier for electrons": "an error in a change of 0.83 eV, against a bar of 0.13 and 0.27 for predicting no change"}}, "warnings": "An alloy is one small ordered cell, the interfaces are undoped, and the atoms don't vibrate. Whether a layer could be grown, or would relax its strain, separate or take another structure, is untested. Each bulk layer keeps a centre of inversion, so a ferroelectric is calculated unpolarised. The superlattice's free planes can polarise. In five junctions with a titanate, barring their moves in the plane changed the r²SCAN line-up by up to 0.05 eV. Relaxed in the DFT code's r²SCAN, eleven alloys' lattice constants lay from 0.1% below to 0.8% above the interpolated ones, so an alloy's strains can be out by that much. Two B cations in equal amounts are in rock-salt order, whose gap may be far from a random alloy's. The layers share an AO plane at one interface and a BO₂ plane at the other, and the barriers are the mean of the two. Those planes leave no charge even where the cations' valences differ, so any electron gas is left out.", "definitions": "The barrier for electrons is the second layer's conduction edge less the first's, and that for holes is the first's valence edge less the second's. Of the four methods, the last is the result, and the only one that the check against measurements speaks of. The substrate only sets the lattice in the plane. Strain is positive under tension, against a lattice that in an alloy is interpolated linearly between calculated ones.", "barriers_from_the_first_layer_into_the_second_eV": {"r²SCAN": {"electrons": 2.919, "holes": -0.023}, "HSE06": {"electrons": 2.794, "holes": 0.062}, "dielectric-dependent hybrid": {"electrons": 3.036, "holes": 0.456}, "that hybrid with spin–orbit coupling": {"electrons": 3.049, "holes": 0.454}}, "calculated_alignment": "straddling (type I)", "layers": [{"material": "Ba₀.₅Sr₀.₅TiO₃", "is_an_ordered_model_of_an_alloy": true, "strains_along_the_cell_vectors_in_the_plane_percent": [-2.08, -2.08], "principal_strains_in_the_plane_percent": [-2.08, -2.08], "strain_along_the_growth_percent": 1.47, "mean_bonds_A": {"Ti–O": 1.957}, "mean_B_O_B_angles_degrees": {"in the plane": 178.3, "across the plane": 180.0}, "electronic_permittivity_r2scan": 5.81, "share_of_exact_exchange": 0.172, "orbitals_of_the_edges_r2scan": {"valence": {"O 2p": 0.999}, "conduction": {"Ti 3d": 1.0}}, "gap_eV": {"r²SCAN": 2.201, "HSE06": 3.28, "dielectric-dependent hybrid": 3.309, "that hybrid with spin–orbit coupling": 3.298}, "structure_before_relaxing_A": {"symbols": ["O", "O", "O", "O", "O", "O", "O", "O", "O", "O", "O", "O", "Ti", "Ti", "Ti", "Ti", "Ba", "Sr", "Ba", "Sr"], "cell": [[5.47, 0.0, 0.0], [0.0, 5.47, 0.0], [0.0, 0.0, 8.000097]], "positions": [[1.23075, 1.50425, -0.199997], [3.96575, 1.23075, 0.199997], [1.50425, 4.23925, -0.199997], [4.23925, 3.96575, 0.199997], [0.273507, 0.0, 2.000024], [2.461493, 2.735, 2.000024], [1.23075, 1.50425, 4.200046], [3.96575, 1.23075, 3.800051], [1.50425, 4.23925, 4.200046], [4.23925, 3.96575, 3.800051], [-0.273507, 0.0, 6.000073], [3.008507, 2.735, 6.000073], [0.0, 0.0, 0.0], [2.735, 2.735, 0.0], [0.0, 0.0, 4.000049], [2.735, 2.735, 4.000049], [2.735, 0.0, 2.000024], [0.0, 2.735, 2.000024], [2.735, 0.0, 6.000073], [0.0, 2.735, 6.000073]]}, "structure_after_relaxing_A": {"symbols": ["O", "O", "O", "O", "O", "O", "O", "O", "O", "O", "O", "O", "Ti", "Ti", "Ti", "Ti", "Ba", "Sr", "Ba", "Sr"], "cell": [[5.47, 0.0, 0.0], [0.0, 5.47, 0.0], [0.0, 0.0, 8.01585]], "positions": [[1.346929, 1.388078, 8.015892], [4.122656, 1.38767, 8e-06], [1.347344, 4.08233, 8.015842], [4.123071, 4.081922, -4.1e-05], [-7e-06, -5.7e-05, 2.003963], [2.735, 2.734999, 2.003963], [1.346929, 1.388078, 4.007884], [4.122656, 1.38767, 4.007917], [1.347344, 4.08233, 4.007933], [4.123071, 4.081922, 4.007966], [5.470007, 5.7e-05, 6.011888], [2.735, 2.735001, 6.011888], [-0.0, -0.0, -0.0], [2.735, 2.735, -0.0], [-0.0, -0.0, 4.007925], [2.735, 2.735, 4.007925], [2.735004, -1e-06, 2.003963], [-1.2e-05, 2.734978, 2.003963], [2.734996, 1e-06, 6.011888], [1.2e-05, 2.735022, 6.011888]]}}, {"material": "La₀.₅Y₀.₅Al₀.₇₅Ga₀.₂₅O₃", "is_an_ordered_model_of_an_alloy": true, "strains_along_the_cell_vectors_in_the_plane_percent": [2.49, 2.49], "principal_strains_in_the_plane_percent": [2.49, 2.49], "strain_along_the_growth_percent": -1.79, "mean_bonds_A": {"Al–O": 1.934, "Ga–O": 1.993}, "mean_B_O_B_angles_degrees": {"in the plane": 157.8, "across the plane": 154.0}, "electronic_permittivity_r2scan": 4.17, "share_of_exact_exchange": 0.24, "orbitals_of_the_edges_r2scan": {"valence": {"O 2p": 0.939, "La 5p": 0.013, "La 5d": 0.028, "La 4f": 0.005, "Y 4d": 0.008}, "conduction": {"O 2s": 0.037, "O 2p": 0.09, "La 5d": 0.474, "La 4f": 0.086, "Y 4d": 0.309}}, "gap_eV": {"r²SCAN": 5.097, "HSE06": 6.136, "dielectric-dependent hybrid": 6.801, "that hybrid with spin–orbit coupling": 6.801}, "structure_before_relaxing_A": {"symbols": ["O", "O", "O", "O", "O", "O", "O", "O", "O", "O", "O", "O", "Al", "Al", "Al", "Ga", "La", "Y", "La", "Y"], "cell": [[5.47, 0.0, 0.0], [0.0, 5.47, 0.0], [0.0, 0.0, 7.436358]], "positions": [[1.23075, 1.50425, -0.185925], [3.96575, 1.23075, 0.185925], [1.50425, 4.23925, -0.185925], [4.23925, 3.96575, 0.185925], [0.273476, 0.0, 1.859089], [2.461524, 2.735, 1.859089], [1.23075, 1.50425, 3.904104], [3.96575, 1.23075, 3.532254], [1.50425, 4.23925, 3.904104], [4.23925, 3.96575, 3.532254], [-0.273476, 0.0, 5.577268], [3.008476, 2.735, 5.577268], [0.0, 0.0, 0.0], [2.735, 2.735, 0.0], [0.0, 0.0, 3.718179], [2.735, 2.735, 3.718179], [2.735, 0.0, 1.859089], [0.0, 2.735, 1.859089], [2.735, 0.0, 5.577268], [0.0, 2.735, 5.577268]]}, "structure_after_relaxing_A": {"symbols": ["O", "O", "O", "O", "O", "O", "O", "O", "O", "O", "O", "O", "Al", "Al", "Al", "Ga", "La", "Y", "La", "Y"], "cell": [[5.47, 0.0, 0.0], [0.0, 5.47, 0.0], [0.007558, 0.01786, 7.411922]], "positions": [[1.199473, 1.566577, 7.094331], [3.984759, 1.243342, 0.258889], [1.492799, 4.244518, 7.153033], [4.278085, 3.921283, 0.317591], [0.351746, 0.172064, 1.844314], [2.269153, 2.744466, 1.814708], [1.118648, 1.580895, 4.027279], [3.973004, 1.180456, 3.445459], [1.504554, 4.307404, 3.966463], [4.35891, 3.906964, 3.384643], [5.125811, -0.154204, 5.567608], [3.208405, 2.743394, 5.597214], [-0.0, 0.0, 0.0], [2.735, 2.735, 0.0], [0.003779, 0.00893, 3.705961], [2.738779, 2.74393, 3.705961], [2.760367, -0.152243, 1.842299], [-0.033271, 2.49906, 1.841621], [2.717191, 0.170103, 5.569623], [0.040829, 2.9888, 5.570301]]}}], "superlattice": {"thicknesses_A": {"Ba₀.₅Sr₀.₅TiO₃": 22.0, "La₀.₅Y₀.₅Al₀.₇₅Ga₀.₂₅O₃": 24.1}, "atoms_held": [1, 3, 6, 8, 11, 14, 17, 20, 23, 26, 29, 31, 34, 36, 39, 42, 45, 48, 51, 53, 56, 59, 63, 66, 70, 73, 76, 79, 82, 85, 89, 92, 95, 98, 102, 105, 108, 111, 115, 118], "structure_before_relaxing_A": {"symbols": ["O", "O", "O", "O", "O", "O", "O", "O", "O", "O", "O", "O", "O", "O", "O", "O", "O", "O", "O", "O", "O", "O", "O", "O", "O", "O", "O", "O", "O", "O", "O", "O", "O", "Ti", "Ti", "Ti", "Ti", "Ti", "Ti", "Ti", "Ti", "Ti", "Ti", "Ti", "Ba", "Ba", "Ba", "Sr", "Sr", "Sr", "Ba", "Ba", "Sr", "Sr", "Sr", "O", "O", "O", "O", "O", "O", "O", "O", "O", "O", "O", "O", "O", "O", "O", "O", "O", "O", "O", "O", "O", "O", "O", "O", "O", "O", "O", "O", "O", "O", "O", "O", "O", "O", "O", "O", "O", "O", "O", "Al", "Al", "Al", "Al", "Al", "Al", "Al", "Al", "Al", "Al", "Ga", "Ga", "Ga", "La", "La", "La", "Y", "Y", "Y", "La", "La", "La", "La", "Y", "Y", "Y"], "cell": [[5.47, 0.0, 0.0], [0.0, 5.47, 0.0], [0.024564, 0.058045, 46.132334]], "positions": [[1.346929, 1.388078, 4.2e-05], [1.346929, 1.388078, 8.015892], [1.346929, 1.388078, 16.031742], [4.122656, 1.38767, 8.015858], [4.122656, 1.38767, 16.031708], [1.371908, 4.140375, 46.132326], [1.347344, 4.08233, 8.015842], [1.347344, 4.08233, 16.031692], [4.123071, 4.081922, 8.015809], [4.123071, 4.081922, 16.031659], [5.469993, 5.469943, 2.003963], [5.469993, 5.469943, 10.019813], [5.469993, 5.469943, 18.035663], [2.735, 2.734999, 2.003963], [2.735, 2.734999, 10.019813], [2.735, 2.734999, 18.035663], [1.346929, 1.388078, 4.007884], [1.346929, 1.388078, 12.023734], [1.346929, 1.388078, 20.039584], [4.122656, 1.38767, 4.007917], [4.122656, 1.38767, 12.023767], [4.122656, 1.38767, 20.039617], [1.347344, 4.08233, 4.007933], [1.347344, 4.08233, 12.023783], [1.347344, 4.08233, 20.039633], [4.123071, 4.081922, 4.007966], [4.123071, 4.081922, 12.023816], [4.123071, 4.081922, 20.039666], [5.470007, 5.470057, 6.011888], [5.470007, 5.470057, 14.027738], [2.735, 2.735001, 6.011888], [2.735, 2.735001, 14.027738], [2.735, 2.735001, 22.043588], [0.0, 0.0, -0.0], [5.47, 5.47, 8.01585], [5.47, 5.47, 16.0317], [2.735, 2.735, 8.01585], [2.735, 2.735, 16.0317], [5.47, 5.47, 4.007925], [5.47, 5.47, 12.023775], [5.47, 5.47, 20.039625], [2.735, 2.735, 4.007925], [2.735, 2.735, 12.023775], [2.735, 2.735, 20.039625], [2.735004, 5.469999, 2.003963], [2.735004, 5.469999, 10.019813], [2.735004, 5.469999, 18.035663], [5.469988, 2.734978, 2.003963], [5.469988, 2.734978, 10.019813], [5.469988, 2.734978, 18.035663], [2.734996, 5.470001, 6.011888], [2.734996, 5.470001, 14.027738], [5.470012, 2.735022, 6.011888], [5.470012, 2.735022, 14.027738], [5.470012, 2.735022, 22.043588], [1.193805, 1.553182, 23.578977], [1.201363, 1.571042, 30.990899], [1.208921, 1.588902, 38.402821], [3.986649, 1.247807, 24.155457], [3.994207, 1.265667, 31.567379], [4.001765, 1.283527, 38.979301], [3.984759, 1.243342, 0.258889], [1.487131, 4.231123, 23.637679], [1.494689, 4.248983, 31.049601], [1.502247, 4.266843, 38.461523], [4.279975, 3.925748, 24.214159], [4.287533, 3.943608, 31.626081], [4.295091, 3.961468, 39.038003], [4.278085, 3.921283, 0.317591], [0.353636, 0.176529, 25.740882], [0.361194, 0.194389, 33.152804], [0.368752, 0.212249, 40.564726], [2.271043, 2.748931, 25.711276], [2.278601, 2.766791, 33.123198], [2.286159, 2.784651, 40.53512], [1.120538, 1.58536, 27.923847], [1.128096, 1.60322, 35.335769], [1.135654, 1.62108, 42.747691], [3.974894, 1.184921, 27.342027], [3.982452, 1.202781, 34.753949], [3.99001, 1.220641, 42.165871], [1.506444, 4.311869, 27.863031], [1.514002, 4.329729, 35.274953], [1.52156, 4.347589, 42.686875], [4.3608, 3.911429, 27.281211], [4.368358, 3.929289, 34.693133], [4.375916, 3.947149, 42.105055], [5.120143, 5.302401, 22.052254], [5.127701, 5.320261, 29.464176], [5.135259, 5.338121, 36.876098], [5.142817, 5.355981, 44.28802], [3.210295, 2.747859, 29.493782], [3.217853, 2.765719, 36.905704], [3.225411, 2.783579, 44.317626], [5.47189, 5.474465, 23.896568], [5.479448, 5.492325, 31.30849], [5.487006, 5.510185, 38.720412], [2.73689, 2.739465, 23.896568], [2.744448, 2.757325, 31.30849], [2.752006, 2.775185, 38.720412], [2.735, 2.735, 0.0], [5.475669, 5.483395, 27.602529], [5.483227, 5.501255, 35.014451], [5.490785, 5.519115, 42.426373], [2.740669, 2.748395, 27.602529], [2.748227, 2.766255, 35.014451], [2.755785, 2.784115, 42.426373], [2.762257, 5.322222, 25.738867], [2.769815, 5.340082, 33.150789], [2.777373, 5.357942, 40.562711], [5.438619, 2.503525, 25.738189], [5.446177, 2.521385, 33.150111], [5.453735, 2.539245, 40.562033], [2.711523, 0.156708, 22.054269], [2.719081, 0.174568, 29.466191], [2.726639, 0.192428, 36.878113], [2.734197, 0.210288, 44.290035], [0.042719, 2.993265, 29.466869], [0.050277, 3.011125, 36.878791], [0.057835, 3.028985, 44.290713]]}, "structure_after_relaxing_A": {"symbols": ["O", "O", "O", "O", "O", "O", "O", "O", "O", "O", "O", "O", "O", "O", "O", "O", "O", "O", "O", "O", "O", "O", "O", "O", "O", "O", "O", "O", "O", "O", "O", "O", "O", "Ti", "Ti", "Ti", "Ti", "Ti", "Ti", "Ti", "Ti", "Ti", "Ti", "Ti", "Ba", "Ba", "Ba", "Sr", "Sr", "Sr", "Ba", "Ba", "Sr", "Sr", "Sr", "O", "O", "O", "O", "O", "O", "O", "O", "O", "O", "O", "O", "O", "O", "O", "O", "O", "O", "O", "O", "O", "O", "O", "O", "O", "O", "O", "O", "O", "O", "O", "O", "O", "O", "O", "O", "O", "O", "O", "Al", "Al", "Al", "Al", "Al", "Al", "Al", "Al", "Al", "Al", "Ga", "Ga", "Ga", "La", "La", "La", "Y", "Y", "Y", "La", "La", "La", "La", "Y", "Y", "Y"], "cell": [[5.47, 0.0, 0.0], [0.0, 5.47, 0.0], [0.024564, 0.058045, 46.132334]], "positions": [[1.35168, 1.444799, -0.208629], [1.346929, 1.388078, 8.015892], [1.338551, 1.393222, 16.013375], [4.122656, 1.38767, 8.015858], [4.117911, 1.386494, 16.058402], [1.42631, 4.14998, 45.949602], [1.347344, 4.08233, 8.015842], [1.348874, 4.087668, 16.015855], [4.123071, 4.081922, 8.015809], [4.125506, 4.076704, 16.059995], [5.55692, 5.497539, 2.007949], [5.469993, 5.469943, 10.019813], [5.526886, 5.468788, 18.043656], [2.621162, 2.729729, 1.998796], [2.735, 2.734999, 10.019813], [2.655568, 2.728749, 18.043645], [1.340651, 1.389053, 4.054223], [1.346929, 1.388078, 12.023734], [1.455549, 1.289611, 20.20861], [4.119764, 1.394054, 3.977045], [4.122656, 1.38767, 12.023767], [4.188714, 1.427522, 19.96557], [1.335043, 4.08751, 4.039275], [1.347344, 4.08233, 12.023783], [1.351892, 4.063758, 20.167709], [4.115695, 4.091899, 3.966669], [4.123071, 4.081922, 12.023816], [4.077308, 4.140825, 19.976094], [5.45181, 5.469839, 6.009988], [5.470007, 5.470057, 14.027738], [2.751969, 2.740225, 6.019852], [2.735, 2.735001, 14.027738], [2.93826, 2.739925, 21.989771], [-0.040156, 0.035228, 0.074791], [5.47, 5.47, 8.01585], [5.475269, 5.471131, 16.035294], [2.735, 2.735, 8.01585], [2.724761, 2.73506, 16.037868], [5.472894, 5.478906, 4.041633], [5.47, 5.47, 12.023775], [5.463951, 5.467435, 20.070088], [2.717034, 2.739873, 3.957697], [2.735, 2.735, 12.023775], [2.767808, 2.736007, 20.075721], [2.738291, 5.475387, 2.019458], [2.735004, 5.469999, 10.019813], [2.741874, 5.47233, 18.033803], [5.460823, 2.750314, 2.02839], [5.469988, 2.734978, 10.019813], [5.465144, 2.741064, 18.008559], [2.733591, 5.472014, 6.013224], [2.734996, 5.470001, 14.027738], [5.464223, 2.738133, 6.015101], [5.470012, 2.735022, 14.027738], [5.494915, 2.728941, 22.055068], [1.397104, 1.347068, 23.675548], [1.201363, 1.571042, 30.990899], [1.210531, 1.587697, 38.401326], [4.100018, 1.32791, 24.0762], [3.994207, 1.265667, 31.567379], [4.004654, 1.283176, 38.979859], [4.111874, 1.389803, 0.103205], [1.465249, 4.162738, 23.692337], [1.494689, 4.248983, 31.049601], [1.502198, 4.264469, 38.467344], [4.197443, 4.013185, 24.130777], [4.287533, 3.943608, 31.626081], [4.295634, 3.960285, 39.042401], [4.14478, 4.061986, 0.160409], [0.320017, 0.155918, 25.753232], [0.361194, 0.194389, 33.152804], [0.366479, 0.216449, 40.561269], [2.304529, 2.730052, 25.717948], [2.278601, 2.766791, 33.123198], [2.289785, 2.770718, 40.537911], [1.104471, 1.599879, 27.908254], [1.128096, 1.60322, 35.335769], [1.112119, 1.632111, 42.760773], [3.96201, 1.170702, 27.345413], [3.982452, 1.202781, 34.753949], [3.970301, 1.188906, 42.196291], [1.523334, 4.325484, 27.846742], [1.514002, 4.329729, 35.274953], [1.549347, 4.367738, 42.665965], [4.381604, 3.889707, 27.279573], [4.368358, 3.929289, 34.693133], [4.401242, 3.920202, 42.116185], [5.248497, 5.442204, 21.998282], [5.130484, 5.317096, 29.461724], [5.135259, 5.338121, 36.876098], [5.201115, 5.355429, 44.24913], [3.20901, 2.74894, 29.493102], [3.217853, 2.765719, 36.905704], [3.176579, 2.809772, 44.302969], [5.520343, 5.436086, 23.904391], [5.479448, 5.492325, 31.30849], [5.488411, 5.51089, 38.717311], [2.72968, 2.705562, 23.891786], [2.744448, 2.757325, 31.30849], [2.753287, 2.770693, 38.72015], [2.764912, 2.769122, 0.046571], [5.470626, 5.479515, 27.599289], [5.483227, 5.501255, 35.014451], [5.507151, 5.509618, 42.404018], [2.752281, 2.759099, 27.598838], [2.748227, 2.766255, 35.014451], [2.739876, 2.766569, 42.430823], [2.754857, 5.362753, 25.694106], [2.769815, 5.340082, 33.150789], [2.785696, 5.346921, 40.567631], [5.459658, 2.511752, 25.744056], [5.446177, 2.521385, 33.150111], [5.457019, 2.537493, 40.560547], [2.743972, -0.000544, 22.057647], [2.716081, 0.180205, 29.455628], [2.726639, 0.192428, 36.878113], [2.751054, 0.154711, 44.323554], [0.042612, 2.995238, 29.461737], [0.050277, 3.011125, 36.878791], [0.012574, 2.992399, 44.309462]]}}, "run_times": ["r²SCAN relaxation of a strained layer in the DFT code, 4 runs (20 atoms): 36 to 60 s each on 16 vCPUs (AMD EPYC, Intel Xeon).", "r²SCAN bands and permittivity of a strained layer in the DFT code, 2 runs (20 atoms): 136 to 220 s each on 16 vCPUs (Intel Xeon).", "r²SCAN, HSE06, dielectric-dependent hybrid and spin–orbit levels of a strained layer in the DFT code, 2 runs (20 atoms): 200 to 237 s each on 16 vCPUs (Intel Xeon).", "r²SCAN relaxation of the superlattice (120 atoms): 236 s on 16 vCPUs (Intel Xeon)."]}